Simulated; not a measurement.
{"formula": "La8FeGa2", "space_group": "C2/m", "property": "magnetic ground state among collinear orders", "method": {"name": "r²SCAN", "program": "dft", "known_error": "On metals of V to Ni other than oxides and halides in our tests, it told rightly whether a magnet has a net moment or is an antiferromagnet in 82 of 96, made strong magnets' net moments 14% too large on average, and gave moments to 13 of 22 that have no magnetic order. Its competing phases and elements may have used any of our builds. Put on one zero, their energies agreed within 0.13 meV per atom in nine of ten, but about one magnetic run in fifty ended in another state."}, "notes": ["The moments are spins alone, and a site's is that within a sphere whose radius is about 0.4 of its atom's shortest bond.", "A label such as La2 counts that element's sites, in the structure's order.", "r²SCAN puts the magnetic metals Cr, Fe and Co too low in energy beside many of their compounds, so one that has been made can seem unstable, most of all where that element is among its competing phases.", "Plain r²SCAN's moments in the antiferromagnetic metals that we tested were about right where the measured ones are large, but 1 to 2 μB too high where those are about 2 μB or less. Plain r²SCAN also gives moments, small or large, to many metals that have no magnetic order."], "caution": "Some of these results are doubtful; see the notes after them.", "structure": {"cell": {"a": 20.417, "b": 5.134, "c": 6.994, "beta": 115.13}, "sites": [["La", "4i", 0.0899, 0, 0.7332], ["La", "4i", 0.1587, 0, 0.3594], ["La", "4i", 0.2914, 0, 0.8706], ["La", "4i", 0.4829, 0, 0.759], ["Fe", "2a", 0, 0, 0], ["Ga", "4i", 0.3187, 0, 0.3531]], "relaxed_in": "r²SCAN", "starting_structure": "a calculated one from the Alexandria database"}, "values": {"magnetic_order": "antiferromagnetic", "kind_of_order_is_decided_in_this_method": false, "net_moment_μB_per_formula_unit": 0.0, "site_moments_μB": {"La2": [0.06, -0.06], "La4": [0.1, -0.1], "Fe": [2.56, -2.56]}, "list_of_orders": [{"order": "the ground state's order (spins opposed in none of the Fe–Fe pairs at 5.15 Å, none at 6.98 Å and all at 9.94 Å)", "energy_meV_per_magnetic_atom": -13.2}, {"order": "spins opposed in all of the Fe–Fe pairs at 5.15 Å, all at 6.98 Å and half at 9.94 Å", "energy_meV_per_magnetic_atom": -0.9}, {"order": "parallel spins", "energy_meV_per_magnetic_atom": 0}, {"order": "spins opposed in none of the Fe–Fe pairs at 5.15 Å, all at 6.98 Å and none at 9.94 Å", "energy_meV_per_magnetic_atom": 4.9}]}, "ground_state": {"method": "r²SCAN", "program": "dft", "energy_above_hull_meV_per_atom": 80}, "notes_on_the_results": {"notes": ["By their coarse meshes of k-points, the list's energies can be several meV off.", "The magnetic order is undecided, since the lowest states are too close to rank with confidence. One of them has a net moment of 1.9 μB per formula unit, and the values are for another. Spins are parallel out to 8.68 Å, and opposed in all of the Fe–Fe pairs at 9.95 Å and in none at 10.27 Å. The spins form alternating (100) layers, 9.2 Å apart.", "This is the lowest state found from 11 collinear starts. The list's distances and energies, per Fe, are from rougher runs with fewer k-points, on the structure relaxed from parallel spins. With the two compared states relaxed and with the full k-points, this state lies 3.0 meV per Fe below parallel spins. The list leaves out further states, from +7.6 up."]}}